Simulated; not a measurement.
{"formula": "BeCN2", "space_group": "I-42d", "property": "point defect", "of": {"defect": "interstitial H"}, "method": {"name": "HSE06 supercell at one k-point, with the atoms held where r²SCAN left them after a search in PBEsol, and corrected for its size", "program": "VASP 6.6.1, with our DFT code for the band gap and the permittivities, and pydefect 0.10.1 for the correction", "known_error": "Hydrogen's levels were 0.09 eV from measured ones on average in eight semiconductors, though in wide gaps it came out deep where a shallow state is also seen."}, "notes": ["Charges from +1 to −1 were calculated, in a supercell of 128 atoms whose images lie 10.9 Å apart. There, at one mean-value k-point, away from Γ, VASP relaxed ten defect structures with PBEsol, and then, with r²SCAN, the best at each charge that the defect held. A relaxation stops, often at its first step in the second functional, once it is predicted to gain under 4 meV more in the first or 8 meV in the second, and that gain is counted. One that runs out of steps may have up to 50 meV left. The size correction (after Kumagai and Oba) uses a static permittivity of 5.3 to 9.0 by axis.", "Only its likeliest places were calculated, so a lower one may have been missed. Only the nearest neighbours are listed, so longer bonds may be left out.", "The remaining notes are on the crystal's structure and ground state.", "The gap in r²SCAN is typically 20 to 30% too narrow, by our tests."], "caution": "Some of these results are doubtful; see the notes after them.", "values": {"host_band_gap_eV": 5.8, "stable_charges": [1, -1], "transition_levels": [{"charges": "+1/-1", "above_valence_band_eV": 2.94, "below_conduction_band_eV": 2.87}]}, "structure": {"cell": {"a": 7.723, "c": 5.052}, "sites": [["Be", "8d", 0.0525, 0.25, 0.125], ["C", "8d", 0.5625, 0.25, 0.125], ["N", "16e", 0.0708, 0.6977, 0.3977]], "relaxed_in": "r²SCAN", "starting_structure": "a guess, made by putting other elements into another crystal's structure, and relaxing or resizing it with learned potentials"}, "ground_state": {"method": "r²SCAN", "program": "our DFT code", "energy_above_hull_meV_per_atom": 61, "magnetic_order": "none"}, "notes_on_the_results": {"notes": ["VASP then ran HSE06 on three of the defect's structures and on the perfect cell, with the atoms held. Those are the states that were stable in r²SCAN or might become so, and the hybrid hasn't tested any other charge. The valence-band top is the perfect cell's highest level, moved by r²SCAN's step from its k-point to the true top, and the gap of 5.8 eV is HSE06's by our DFT code.", "As the Fermi level rises through the gap, the defect's charge goes from +1 to −1. (+1/−1) lies 2.94 eV above the valence-band top and 2.87 eV below the conduction-band bottom. It takes more than one electron at once (negative U), and there the charge 0 lies 0.45 eV higher.", "Counting from the valence-band top, the study from r²SCAN's energies, in the same gap, has (+1/−1) at 2.88 eV.", "At a charge of +1, it has 1 N at 1.04 Å, and one Be atom has moved 0.8 Å off its site. At a charge of −1, it has 1 C at 1.12 Å.", "HSE06 often makes so wide a gap too narrow, by a few tenths of an eV or, in the widest, by over 2 eV, so levels may lie further from one edge or both than is given, and one just inside the true gap may be missed.", "The remaining notes are on the crystal's structure and ground state.", "The crystal lies 61 meV per atom above another structure of this formula, one from our own calculations in space group Cmc2_1."]}, "run_times": {"this_property": ["Our DFT code, r²SCAN single point (16 atoms, 81 k-points): 6 s on 4 vCPUs (AMD EPYC).", "Our DFT code, HSE06 single point with band energies (16 atoms, 45 k-points, bands at 3 k-points): 34 s on 16 vCPUs (AMD EPYC).", "Our DFT code, r²SCAN single point with band energies (16 atoms, 6×6×6 k-mesh, bands at 4 k-points): 9 s on 4 vCPUs (AMD EPYC).", "Our DFT code, r²SCAN DFPT Γ-point phonons, permittivity and Born charges with their ground state (16 atoms, 81 k-points, further k-points of its own for the field's response): 21 s on 16 vCPUs (AMD EPYC).", "pydefect, finite-size charge corrections, 12 runs: 2 to 3 s each on 4 vCPUs (AMD EPYC), summing to 29 s.", "Its runs, timed or not, include those on the perfect crystal, and the semilocal search for the defect's structures."]}}